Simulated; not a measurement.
{"formula": "VMnFe2", "space_group": "F-43m", "property": "magnetocrystalline anisotropy and orbital moments", "method": {"name": "r²SCAN with spin–orbit coupling, by second variation with a local stand-in for r²SCAN's exchange–correlation kernel in the spins' response", "program": "dft", "known_error": "We haven't tested its orbital moments against measurements."}, "notes": ["Orbital moments are means over a site's atoms, within atomic spheres, in second variation, and positive where parallel to the atom's spin.", "The finest k-mesh has 729 points, with 41 empty bands and a smearing of 0.1 eV.", "The remaining notes are on the crystal's structure and ground state.", "r²SCAN puts the magnetic metals Cr, Fe and Co too low in energy beside many of their compounds, so one that has been made can seem unstable, most of all where that element is among its competing phases.", "r²SCAN can give a metal moments that are too large, or that the real one lacks, and can choose the wrong order."], "structure": {"cell": {"a": 5.817}, "sites": [["V", "4a", 0, 0, 0], ["Mn", "4c", 0.25, 0.25, 0.25], ["Fe", "4b", 0.5, 0.5, 0.5], ["Fe", "4d", 0.75, 0.75, 0.75]], "relaxed_in": "r²SCAN", "starting_structure": "a calculated one from the Open Quantum Materials Database"}, "values": {"anisotropy_constant_MJ_per_m3": null, "spin_magnetisation_T": 1.26, "orbital_moments_μB": {"spins along a": {"V": -0.025, "Mn": 0.009, "Fe1": 0.046, "Fe2": 0.038}}}, "ground_state": {"method": "r²SCAN", "program": "dft", "energy_above_hull_meV_per_atom": 63, "magnetic_order": "ferrimagnetic"}, "notes_on_the_results": {"notes": ["In the calculated order, spins are opposed in all of the Fe2–V pairs at 2.52 Å and in all of the Mn–V pairs at 2.52 Å. An element's sites are numbered as they come in the structure. The real crystal's pattern can be another.", "Spin–orbit coupling is added to the collinear state by second variation. In r²SCAN the spin moments within atomic spheres are V −1.83, Mn 2.79, Fe1 2.58, Fe2 2.53 μB.", "The crystal and its order are cubic, so to second order in the coupling no direction is favoured. The fourth-order constant that is left isn't calculated. In a metal it is usually some hundredths of a MJ/m³, but can be much more where an atom has a large orbital moment."]}, "run_times": {"this_property": ["r²SCAN single point with force-theorem magnetic anisotropy (4 atoms, 9×9×9 k-mesh, spin-polarised): 28 s on 4 vCPUs (Intel Xeon)."]}}